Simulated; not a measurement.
{"formula": "AgAlBrCl3", "space_group": "P1", "property": "orbital make-up of the electronic states", "method": {"name": "r²SCAN+rVV10, with Löwdin's projections of the states", "program": "our DFT code", "known_error": "In our tests on 61 crystals, our DFT code and VASP agreed within 0.05 eV on a centre and 1 point on a share nine times in ten, but another choice of orbitals often changes a share by 10 to 60% of itself, and typically moves a centre by 0.1 eV, or by 0.3 for an early metal's d and 0.7 for a metal's p."}, "notes": ["Our DFT code projects the states on free atoms' orbitals, made orthogonal by Löwdin's method, and our own script averages over energy, so counts and shares are approximate.", "A shell's centre is the mean energy of the middle 80% of its filled states, over all its element's atoms, and its marks are the means around their 10% and 90% points. Its count includes its share of the bonds, so a formally empty shell has one too.", "Energies are from the valence-band top, and states are counted down to −12 eV, or −17 for Al 3p, Br 4p and Cl 3p. A shell may have gaps between its marks, so its centre is a mean and needn't be a level. Weight in a distant band can pull a mark far out, and the centre too.", "The shares of the highest filled and the lowest empty state are means over any states that are degenerate with them. Those within 0.3 eV can differ, since a flatter band nearby can outweigh that state.", "These states are calculated without spin–orbit coupling, which would split Br 4p.", "The remaining notes are on the crystal's structure and ground state.", "r²SCAN+rVV10 puts Cu's and Ag's filled d levels too high, so such a compound's gap is typically 1 to 2 eV too narrow, and can close."], "caution": "Some of these results are doubtful; see the notes after them.", "structure": {"cell": {"a": 5.624, "b": 5.647, "c": 6.456, "alpha": 113.77, "beta": 113.99, "gamma": 92.61}, "sites": [["Ag", "1a", 0, 0, 0], ["Al", "1a", 0.2494, 0.7534, 0.4916], ["Br", "1a", 0.8549, 0.419, 0.2493], ["Cl", "1a", 0.1664, 0.1063, 0.7184], ["Cl", "1a", 0.3815, 0.8403, 0.2543], ["Cl", "1a", 0.5559, 0.6227, 0.7196]], "relaxed_in": "r²SCAN+rVV10", "starting_structure": "a calculated one from the Open Quantum Materials Database"}, "values": {"filled_shells": {"Ag 4d": {"electrons_per_atom": 9.9, "centre_eV": -1.46, "lower_mark_eV": -3.1, "upper_mark_eV": -0.3}, "Al 3p": {"electrons_per_atom": 1.5, "centre_eV": null, "lower_mark_eV": null, "upper_mark_eV": -2.1}, "Br 4p": {"electrons_per_atom": 5.4, "centre_eV": -1.84, "lower_mark_eV": -3.7, "upper_mark_eV": -0.3}, "Cl 3p": {"electrons_per_atom": 5.5, "centre_eV": -2.53, "lower_mark_eV": -4.3, "upper_mark_eV": -0.7}}, "shares_within_0.3_eV_of_the_valence_band_top_percent": {"Ag 4d": 45, "Br 4p": 27, "Cl 3p": 27, "Al 3p": 1, "the rest": 2}, "shares_within_0.3_eV_of_the_conduction_band_bottom_percent": {"Cl 3p": 8, "Br 4p": 4, "Al 3p": 1, "the rest": 87}, "shares_of_the_highest_filled_state_percent": {"Ag 4d": 40, "Cl 3p": 30, "Br 4p": 29, "the rest": 1}, "shares_of_the_lowest_empty_state_percent": {"Cl 3p": 7, "Br 4p": 4, "the rest": 89}}, "ground_state": {"method": "r²SCAN+rVV10", "program": "our DFT code", "energy_above_hull_meV_per_atom": 49, "magnetic_order": "none"}, "notes_on_the_results": {"notes": ["Part of Al 3p lies far down, among the s bands, which pull its lower mark down to −14.7 eV, and can pull its centre too, which comes out at −7.73 eV, so neither is given as a value.", "The rest of the states lies in shells that aren't named, such as most elements' outer s, or in no orbital, as between the atoms. At the conduction-band bottom it is so large that the named shells are a poor description. Most metals' empty p shells aren't projected on, so their neighbours' counts and shares take in part of that weight."]}, "run_times": {"this_property": ["Our DFT code, r²SCAN+rVV10 single point with density of states (6 atoms, 5×5×5 k-mesh, 11×11×11 k-mesh for the density of states): 54 s on 16 vCPUs (Intel Xeon)."]}}